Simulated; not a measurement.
{"formula": "Na4BaBr6", "space_group": "Cmcm", "property": "effective masses", "method": {"name": "r²SCAN+rVV10 without spin–orbit coupling or phonons, as the bare bands' conductivity masses, averaged over each edge's carriers at 300 K", "program": "The DFT code and BoltzTraP2 26.3.1", "known_error": "We have no test on bands as narrow as its holes', whose masses depend strongly on the functional, and whose real carriers often hop as small polarons, while in our tests the electrons' masses of 12 semiconductors were 8% off HSE06's."}, "notes": ["A carrier's mass is the harmonic mean over directions.", "The distance to the next band is the least at one k-point, among the states within 0.1 eV of the edge.", "Values are capped at 50 mₑ. A heavier mass is only rough, and the interpolation's noise can make it far too light.", "Coordinates of k are in the reciprocal axes of the conventional cell.", "The remaining notes are on the crystal's structure and ground state.", "The gap of a halide in r²SCAN+rVV10 is typically 25 to 35% too narrow, by our tests."], "values": {"electron_mass_mₑ": 0.95, "electron_masses_by_direction_mₑ": {"along a": 0.49, "along b": 0.89, "along c": "over 50"}, "electron_density_of_states_mass_mₑ": 1.9, "effective_density_of_conduction_states_at_300_K_per_cm3": 6.6e+19, "conduction_bottom_at": "zone-boundary point k = (0, 1, 0)", "distance_to_the_next_conduction_band_eV": 0.0, "hole_mass_mₑ": 3.0, "hole_masses_by_direction_mₑ": {"along c": 2.5, "along b": 3.0, "along a": 4.0}, "hole_density_of_states_mass_mₑ": 2.8, "effective_density_of_valence_states_at_300_K_per_cm3": 1.2e+20, "valence_top_at": "Γ", "distance_to_the_next_valence_band_eV": 0.0}, "structure": {"cell": {"a": 4.317, "b": 13.681, "c": 21.107}, "sites": [["Na", "8f", 0, 0.0936, 0.1233], ["Na", "8f", 0, 0.3606, 0.0383], ["Ba", "4c", 0, 0.8392, 0.25], ["Br", "4a", 0, 0, 0], ["Br", "4c", 0, 0.1675, 0.25], ["Br", "8f", 0, 0.2686, 0.5885], ["Br", "8f", 0, 0.4534, 0.1603]], "relaxed_in": "r²SCAN+rVV10", "starting_structure": "a calculated one from the Alexandria database"}, "ground_state": {"method": "r²SCAN+rVV10", "program": "dft", "energy_above_hull_meV_per_atom": 20, "magnetic_order": "none"}, "notes_on_the_results": {"notes": ["Electrons, whose edge lies at the zone-boundary point k = (0, 1, 0): 0.49 mₑ along a, 0.89 along b and over 50 along c, with a harmonic mean of 0.95. Their density-of-states mass, with all bands and valleys, is 1.90 mₑ. Two bands meet at the edge, to within 5 meV."]}, "run_times": {"this_property": ["r²SCAN+rVV10 single point with band energies, 6 runs (22 atoms, 24 k-points): from 12 s (bands at 28 k-points) to 65 s (bands at 320 k-points) on 16 vCPUs, summing to 3.7 min.", "r²SCAN+rVV10 single point with band energies (22 atoms, 24 k-points, bands at 1 k-point): 14 s on 4 vCPUs (AMD EPYC).", "BoltzTraP2, band interpolation and Boltzmann transport (22 atoms, 16 bands, 367 irreducible k-points): 8 s on 4 vCPUs (AMD EPYC).", "Together these used 61 vCPU-minutes."]}}